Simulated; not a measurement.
{"property": "adsorption energy", "adsorbate": "Ta(NtBu)(NEt2)3", "adsorbate_name": "(tert-butylimido)tris(diethylamido)tantalum", "adsorbate_formula": "C16H39N4Ta", "surface": "bare Pt(111)", "series": ["Adsorption of compounds of Ta on bare Pt(111), changing the ligands", "Adsorption of Ta(NtBu)(NEt2)3 on the close-packed faces of bare metals, changing the metal"], "definition": "The energy of the slab with one adsorbate, less those of the relaxed clean slab and the free adsorbate, so that a negative one means binding. It has no zero-point, thermal or spin–orbit term.", "method": "Plane-wave PAW DFT, with a dipole correction and Gaussian smearing of 0.2 eV, extrapolated to none. r²SCAN+rVV10 relaxed the slabs at a cutoff of 570 eV with a shifted 2×2 mesh, and their energies are single points with a shifted 3×3 mesh. rev-vdW-DF2 and vdW-DF2 each relaxed the lowest structure and its references again, with no search of its own (so a looser form may be lower in it) and with the slab scaled to its own lattice, at 510 eV (570 for vdW-DF2). The free adsorbate is in a box, at Γ with 0.01 eV of smearing, relaxed from a conformer that the learned potential OrbMol chose. The DFT code's cutoffs are the middle of a smooth edge, and its single points have its search for lower electronic states. The slab's runs have no spin.", "slab": "The slab was cut from the bulk crystal, with 4 atomic layers. The lowest 2 are held at the bulk's places. Its pattern was then repeated in a wider cell. Its cell has 100 Pt, and one adsorbate on one side, which is 0.60 per nm².", "search": "The learned potential PET-MAD with D3 and another learned potential proposed poses from 240 starts and 48 further moves. DFT took a few steps in 9 trials, and went on to relax 2. The search was for the whole molecule, and didn't look for its reactions, whose products may lie much lower. Starts were put in contact, so a barrier may lie between the gas and a structure here.", "known_errors": "Against 16 measured energies of NH₃ and small organic molecules on Cu, Ag, Au and Pt, r²SCAN+rVV10 failed our check. It missed them by 0.22 eV on average (31% of their mean), always binding too strongly, and changes between like cases by 0.22 eV (42%). The other methods' errors in the energies were 11% in rev-vdW-DF2, 34% in vdW-DF2 and 55% in RPBE (4 cases). None of those adsorbates had Ta. Against the RPA on its own structures, on Cu, Ru, Mo and TiN, r²SCAN+rVV10 bound molecules more strongly by 0.42 eV on average (44%, in 38 cases), and atoms and radicals by 0.45 eV (12%, in 17). rev-vdW-DF2 did so by 21% and 13%. In 70 random cases, two searches that were at least as thorough as this one differed by over 0.05 eV in five (by up to 1.2 eV, or about 50%), and in a sixth only one of them found a minimum with the molecule whole. So a lower structure is missed in a few per cent or more. In 25 cases, 1.3 to 2 times the area moved the energy by 0.02 eV on average (1%), and 0.19 at most. On ten metallic faces two more held layers moved CO's and O's energies by 0.06 eV on average (2%), and by 0.13 at most.", "notes": ["The energies here count from the unsheared slab, with the crystal's own stacking."], "adsorption_energy_eV": {"r²SCAN+rVV10": -3.64, "rev-vdW-DF2": -2.81, "vdW-DF2": -1.51}, "agreement": "The 3 functionals agree on the sign. They span 2.13 eV, or 59% of r²SCAN+rVV10's value.", "log10_of_the_desorption_rate_per_s": {"about": "Only an estimate, which takes the binding energy for the barrier. Its prefactor of 1e16 per second is assumed, and could be off by two or three powers of ten. Each 0.1 eV of error in the energy is about another, and r²SCAN+rVV10 mostly binds too strongly, so the true rate is probably higher, and may lie outside the range. A reaction may come first.", "150 °C": {"r²SCAN+rVV10": -27, "range_over_the_functionals": [-27, -2]}, "300 °C": {"r²SCAN+rVV10": -16, "range_over_the_functionals": [-16, 3]}}, "in_r²SCAN+rVV10": {"geometry": {"about": "A bond here is a distance within 0.4 Å of the sum of two covalent radii, or 0.3 Å with H.", "binding": "Its Ta is bonded to 2 Pt of the surface; 2 of its N are each bonded to 1 Pt of the surface.", "bonds_to_the_surface": {"adsorbate Ta (which had bonds to 4 N) to surface Pt": {"ang": [2.77, 2.83], "bond_index_ICOBI": [0.33, 0.31]}, "adsorbate N (which had bonds to 2 C and 1 Ta) to surface Pt": {"ang": [2.1, 2.1], "bond_index_ICOBI": [0.51, 0.51]}}, "height_of_its_lowest_N_over_the_outermost_Pt_ang": 2.33, "its_most_changed_bonds_free_and_adsorbed_ang": {"Ta–N": [[1.984, 2.337], [2.0, 2.335], [2.015, 2.0], [1.782, 1.784]], "C–N": [[1.457, 1.485], [1.46, 1.483], [1.461, 1.484], [1.461, 1.484]], "C–H": [[1.091, 1.106], [1.091, 1.105], [1.092, 1.105], [1.092, 1.104]]}, "largest_move_in_the_slab_but_for_H_ang": {"Pt": 0.26}, "shortest_distance_to_its_periodic_images_ang": 3.49}, "parts_of_the_energy_eV": {"straining_the_slab": 0.37, "straining_the_adsorbate": 4.47, "between_its_periodic_images_without_the_slab": -0.04, "joining_the_two_in_those_shapes": -8.44}, "rVV10's_term_within_the_whole_eV": -1.98, "bader_charges_e": {"net_on_the_adsorbate's_atoms": 0.65, "at_its_closest_bonds_before_and_after": {"adsorbate Ta (which had bonds to 4 N)": [2.5, 2.39], "adsorbate N (which had bonds to 2 C and 1 Ta)": [-1.24, -1.03], "surface Pt": [-0.05, -0.26]}}, "dipole_of_the_free_adsorbate_debye": 1.63, "work_function_clean_and_covered_eV": [5.82, 4.23], "d_band_centre_of_the_clean_site_from_the_fermi_level_eV": {"Pt": -2.37}, "other_relaxed_structures": [{"binding": "2 of its N are each bonded to 1 Pt of the surface.", "closest_bonds": ["adsorbate N (which had bonds to 2 C and 1 Ta) to surface Pt, 2.13 Å", "adsorbate N (which had bonds to 2 C and 1 Ta) to surface Pt, 2.15 Å"], "energy_from_the_same_zero_eV": -2.82}], "structure": {"about": "In Å, from the slab's nearest atom, with z along the outward normal.", "cell_ang": [[13.878, 0.0, 0.0], [-6.939, 12.019, 0.0], [0.0, 0.0, 31.0]], "adsorbate": ["Ta -0.11 2.43 2.26", "C -3.84 1.26 3.38", "C -2.98 2.47 3.78", "C -3.78 3.73 3.40", "C -2.77 2.46 5.30", "N -1.67 2.45 3.14", "H -3.94 1.19 2.30", "H -4.84 1.39 3.80", "H -3.43 0.33 3.76", "H -4.79 3.63 3.80", "H -3.86 3.83 2.31", "H -3.34 4.64 3.81", "H -2.15 3.31 5.61", "H -2.28 1.54 5.62", "H -3.73 2.54 5.81", "C -1.40 -1.98 2.83", "C -1.19 -0.47 2.74", "N 0.02 0.10 2.09", "C 1.27 -0.40 2.71", "C 1.61 -1.89 2.72", "H -0.82 -2.45 3.62", "H -1.16 -2.50 1.89", "H -2.46 -2.16 3.02", "H -1.21 -0.06 3.75", "H -2.04 -0.04 2.20", "H 1.23 -0.05 3.75", "H 2.08 0.14 2.22", "H 1.20 -2.43 1.85", "H 1.24 -2.40 3.61", "H 2.69 -2.00 2.69", "C 1.72 6.70 2.75", "C 1.37 5.22 2.68", "N 0.09 4.75 2.10", "C -1.09 5.36 2.77", "C -1.28 6.87 2.84", "H 1.32 7.19 3.63", "H 1.35 7.27 1.87", "H 2.80 6.81 2.75", "H 1.39 4.83 3.71", "H 2.16 4.70 2.13", "H -1.95 4.93 2.26", "H -1.09 4.96 3.79", "H -1.02 7.37 1.89", "H -2.34 7.06 3.01", "H -0.72 7.35 3.63", "C 1.22 3.45 6.01", "C 0.92 2.22 5.17", "N 1.23 2.37 3.75", "C 2.67 2.48 3.46", "C 3.61 1.50 4.16", "H 1.02 3.24 7.07", "H 0.59 4.29 5.71", "H 2.27 3.76 5.93", "H -0.14 1.97 5.25", "H 1.48 1.36 5.58", "H 2.80 2.38 2.37", "H 3.02 3.49 3.70", "H 4.61 1.65 3.75", "H 3.66 1.68 5.24", "H 3.35 0.45 4.00"], "nearest_atoms_of_the_slab": ["Pt 0.00 0.00 0.00", "Pt 0.01 4.84 0.01", "Pt 1.40 -2.41 -0.29", "Pt 1.40 7.25 -0.30", "Pt -1.40 -2.41 -0.29", "Pt -1.40 7.25 -0.29", "Pt 2.81 4.81 -0.27", "Pt -2.80 0.02 -0.26", "Pt 2.80 0.03 -0.26", "Pt -2.81 4.82 -0.26", "Pt -1.42 2.43 -0.18", "Pt 1.41 2.42 -0.13", "Pt -4.17 2.43 -0.26", "Pt 4.17 2.42 -0.24", "Pt -5.56 4.82 -0.25", "Pt -5.56 0.03 -0.25", "Pt 0.00 9.66 -0.26", "Pt 4.17 -2.38 -0.27", "Pt 4.17 7.21 -0.27", "Pt 0.00 -4.81 -0.26", "Pt 2.77 9.64 -0.27", "Pt 2.77 -4.81 -0.27"]}}, "as_the_other_functionals_relaxed_it": {"rev-vdW-DF2": {"lattice_longer_by_percent": 0.7, "bond_from_its_Ta_to_Pt_ang": 2.79}, "vdW-DF2": {"lattice_longer_by_percent": 4.9, "bond_from_its_Ta_to_Pt_ang": 2.88}}, "orbital_levels_from_the_vacuum_eV": {"about": "An empty level within 1.2 eV of the vacuum is left out.", "r²SCAN+rVV10": {"free_adsorbate": {"highest_filled": -4.75}}}, "runs_below": "They are those on the slab with its adsorbate, and any that ran out of memory. The references' had like inputs, and are left out with their warnings. The first steps were stopped after six on purpose, which the DFT code can call a failure.", "run_times": ["relaxations with a learned potential, and not DFT (160 atoms): 62 s on one shared H100.", "search for poses with the learned potential PET-MAD-S 1.6.0 and D3 (160 atoms): 3,533 s on 16 vCPUs (AMD EPYC).", "run in the DFT code that needed more memory, 7 runs: 37 to 440 s each on 8 vCPUs (AMD EPYC, Intel Xeon).", "r²SCAN+rVV10 first steps from several poses in the DFT code, 3 runs (160 atoms): 580 to 7,125 s each on 16 vCPUs (AMD EPYC, Intel Xeon).", "r²SCAN+rVV10 relaxation, 2 runs (160 atoms): 461 to 1,484 s each on 16 vCPUs (Intel Xeon).", "r²SCAN+rVV10 single point, 2 runs (160 atoms): 588 to 947 s each on 32 vCPUs (AMD EPYC, Intel Xeon).", "rev-vdW-DF2 relaxation (160 atoms): 2,897 s on 16 vCPUs (Intel Xeon).", "rev-vdW-DF2 single point (160 atoms): 188 s on 32 vCPUs (AMD EPYC).", "vdW-DF2 relaxation (160 atoms): 3,194 s on 16 vCPUs (Intel Xeon).", "vdW-DF2 single point (160 atoms): 399 s on 32 vCPUs (Intel Xeon)."]}